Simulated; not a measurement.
{"formula": "Rb2NaPuOF5", "space_group": "I4mm", "property": "effective masses", "method": {"name": "r²SCAN without spin–orbit coupling or phonons, as the bare bands' conductivity masses, averaged over each edge's carriers at 300 K", "program": "The DFT code and BoltzTraP2 26.3.1"}, "notes": ["A carrier's mass is the harmonic mean over directions.", "The distance to the next band is the least at one k-point, among the states within 0.1 eV of the edge.", "The masses are averaged over magnetic domains.", "A density-of-states mass is that of one band with both spins which would hold as many carriers.", "The moments are held in their order, which a real crystal may have lost at 300 K. Another order, even of nearly the same energy, can halve or double a heavy mass.", "Values are capped at 50 mₑ. A heavier mass is only rough, and the interpolation's noise can make it far too light.", "In reality an actinide's 5f bands are much changed by spin–orbit coupling and by correlation, which are left out, so the figures for any edge that is made of them are only a rough guide.", "Coordinates of k are in the reciprocal axes of the conventional cell.", "The remaining notes are on the crystal's structure and ground state.", "A partly filled 5f shell has several states in r²SCAN, and a calculation can end in one that is up to 0.1 eV per atom above the lowest, with another gap and another ranking of the magnetic orders.", "r²SCAN puts the filled 5f levels of plutonium too high and the empty ones too low, so the real gap may be much wider than r²SCAN's, as it was by 1.5 to 2 eV in our tests of three dioxides.", "With spin–orbit coupling a gap in r²SCAN is usually too narrow, so it needn't be nearer the real one than the gap without.", "r²SCAN can choose the wrong magnetic order, or give one to a crystal that really has none."], "caution": "Some of these results are doubtful; see the notes after them.", "values": {"electron_mass_mₑ": "over 50", "electron_masses_by_direction_mₑ": {"in the ab plane": 50, "along c": "over 50"}, "electron_density_of_states_mass_mₑ": 20, "effective_density_of_conduction_states_at_300_K_per_cm3": 2.2e+21, "conduction_bottom_at": "zone-boundary point k = (0.5, 0, 0.5)", "distance_to_the_next_conduction_band_of_its_spin_eV": 0.2, "distance_to_the_conduction_bottom_of_the_other_spin_eV": 1.27, "hole_mass_mₑ": "over 50", "hole_masses_by_direction_mₑ": {"in the ab plane": "over 50", "along c": "over 50"}, "hole_density_of_states_mass_mₑ": 29, "effective_density_of_valence_states_at_300_K_per_cm3": 3.8e+21, "valence_top_at": "zone-boundary point k = (0.5, 0.5, 0)", "distance_to_the_next_valence_band_of_its_spin_eV": 0.11, "distance_to_the_valence_top_of_the_other_spin_eV": 1.9}, "structure": {"cell": {"a": 6.358, "c": 8.819}, "sites": [["Rb", "4b", 0, 0.5, 0], ["Na", "2a", 0, 0, 0.2404], ["Pu", "2a", 0, 0, 0.7583], ["O", "2a", 0, 0, 0.9773], ["F", "2a", 0, 0, 0.5053], ["F", "8c", 0.2509, 0.2509, 0.2473]], "relaxed_in": "r²SCAN", "starting_structure": "a calculated one from the Open Quantum Materials Database"}, "ground_state": {"method": "r²SCAN", "program": "dft", "energy_above_hull_meV_per_atom": 62, "magnetic_order": "ferromagnetic", "kind_of_order_is_decided_in_this_method": false}, "notes_on_the_results": {"notes": ["Electrons, whose edge lies at the zone-boundary point k = (0.5, 0, 0.5): 49.5 mₑ in the ab plane and 110 along c, with a harmonic mean of 61. Their density-of-states mass, that of one band with both spins which would hold as many carriers as all their valleys do, is 19.8 mₑ. At the edge's own wavevector, the next band of its spin lies 0.33 eV higher. Among the states within 0.1 eV of the edge, that vertical distance falls to about 0.20 eV. The other spin's edge lies about 1.27 eV higher.", "Holes, whose edge lies at the zone-boundary point k = (0.5, 0.5, 0): 710 mₑ in the ab plane and 200 along c, with a harmonic mean of 390. Their density-of-states mass, that of one band with both spins which would hold as many carriers as all their valleys do, is 28.6 mₑ. At the edge's own wavevector, the next band of its spin lies 0.17 eV lower. Among the states within 0.1 eV of the edge, that vertical distance falls to about 0.11 eV. The other spin's edge lies about 1.90 eV lower.", "HSE06 puts the valence top at zone-boundary point k = (0.5, 0, 0.5), so the holes' masses may differ from these.", "The gap of these bands, 1.59 eV, is well under HSE06's, 3.67, so their edges may be other states than the real ones, or have other shapes.", "The remaining notes are on the crystal's structure and ground state.", "The ground state's moments on plutonium are the spins alone, without the orbital moments that spin–orbit coupling brings. The real moments on plutonium, and their order, may be quite different, or they may vanish.", "The magnetic order is undecided, since the lowest states are too close to rank with confidence.", "A distortion to a lower symmetry strains the crystal by up to 1.4% and shifts atoms by up to 0.07 Å, which is averaged out in the structure that is given."], "on_the_method": {"known_error": "We have no test on magnets or on bands as narrow as its electrons' and holes', whose masses depend strongly on the functional, and whose real carriers often hop as small polarons."}}, "run_times": {"this_property": ["r²SCAN single point with band energies, 5 runs (10 atoms, 6×6×6 k-mesh, spin-polarised): from 25 s (bands at 88 k-points) to 53 s (bands at 40 k-points) on 16 vCPUs, summing to 3.3 min.", "BoltzTraP2, band interpolation and Boltzmann transport (10 atoms, 7 bands, 88 irreducible k-points): 5 s on 4 vCPUs (AMD EPYC).", "Together these used 53 vCPU-minutes."]}}